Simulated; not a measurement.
{"material": "P4/mmm TiAl(110) on Fm-3m VH₂(110)", "family": "joints between two conductors", "design": {"substrate": "VH2", "film": "TiAl", "fit": 1}, "method": "One abrupt interface between two stoichiometric slabs in vacuum, at 0 K, with the film strained to the substrate. Indices are on the axes of each space group's standard setting. Each crystal was relaxed beforehand in r²SCAN+rVV10 in VASP. The learned potential PET-MAD ranked its faces and endings, and with D3 chose the arrangement, and but for magnetic metals and some other magnets set the film's thinning and inner displacements and each slab's far face, which DFT holds as they are. r²SCAN+rVV10 in our DFT code (PAW, 480 eV, dipole correction) relaxed up to 6 Å on each side of the interface, and the same atoms of each slab alone, for up to three pairs of endings. The values are those of the pair with the highest work of separation less the cost of its two cuts, which is the potential's less what the bare slabs gain in DFT.", "check_against_measurements": {"summary": "The works were compared with published values for 30 pairs. The 6 pairs of solid elements, whose values rest on estimated surface energies, were 0.27 J/m² off (root mean square), but the 24 of a metal on a carbide, nitride or boride, mostly measured as liquid drops and then raised by 28% (the median by which the solid metals' calculated surface energies exceed their liquids' measured surface tensions), were 1.3 J/m² too high on average, and their differences hardly beat predicting none (1.15 against 1.26 J/m²). The work functions of 41 faces, nearly all of elements, were 0.31 eV off, and 0.11 eV too low on average. Works between other compounds, and the distance, are unchecked. About a fifth of the library was added after this comparison: most of its magnets, ordered alloys and semimetals, every crystal of over 24 atoms, and those with Pr, Nd or a noble gas.", "properties": {"work of separation": {"bar": "missed, with an error in a change of 1.18 J/m², against a bar of 0.45 and 1.44 for predicting no change", "least_change_taken_as_resolved": "1.45 J/m²"}, "contact potential": {"bar": "missed, with an error in a change of 0.41 eV, against a bar of 0.30 and 0.82 for predicting no change", "least_change_taken_as_resolved": "0.45 eV"}}}, "warnings": ["VH₂ is taken to have no magnetic order, and so has no spin here, whether or not r²SCAN would give it a moment.", "Nothing tests how far the two crystals would react in time, or whether this interface could be grown. Other faces, endings or oxygen contents can give very different values."], "substrate": {"formula": "VH2", "space_group": "Fm-3m", "lattice_lengths_A": [4.182, 4.182, 4.182], "face": "(110)", "cells_in_the_ending": 1, "outer_planes_before_relaxing": "VH₂, VH₂ at 1.5 Å, VH₂ at 3.0 Å", "on_the_relaxed_bare_face": "each element's outermost atom lies at a depth of 0.0 Å for H and 0.4 Å for V", "bare_work_function_eV": 3.94}, "film": {"formula": "TiAl", "space_group": "P4/mmm", "lattice_lengths_A": [2.806, 2.806, 4.061], "face": "(110)", "cells_in_the_ending": 1, "outer_planes_before_relaxing": "TiAl, TiAl at 2.0 Å", "on_the_relaxed_bare_face": "each element's outermost atom lies at a depth of 0.0 Å for Al and 0.0 Å for Ti", "note": "The lattice lengths are the unstrained crystal's, and the bare levels the strained film's.", "bare_work_function_eV": 4.17}, "fit": "3 cells of TiAl(110) on 4 of VH₂(110), with [001] along [001], in 49.5 Å² and 120 atoms; the film is strained by +3.0% and −0.7% in the plane and −1.0% along its normal", "values": {"work_of_separation_J_per_m2": 3.03, "shortest_distance_across_A": 1.99, "contact_potential_eV": 0.23}, "standard_errors": {}, "definitions": {"work_of_separation_J_per_m2": "The energy to part the interface into two relaxed slabs, with the film still strained.", "shortest_distance_across_A": "The shortest distance between an atom of the substrate and one of the film.", "contact_potential_eV": "The film's work function less the substrate's, on the bare faces that join."}, "search": ["the learned potential PET-MAD, with D3's dispersion, relaxed 32 placings, and has a work of separation of 3.17 J/m² for this one", "VH₂ ends, before relaxing and in one cell of its face, in VH₂, VH₂ at 1.5 Å, VH₂ at 3.0 Å", "TiAl ends, before relaxing and in one cell of its face, in TiAl, TiAl at 2.0 Å", "TiAl's (110) is (100) on the fcc-like axes that are often used for it"], "other_endings": [], "bonding": "shortest distance across 1.99 Å (Ti–H, the film's atom first); contacts within 1.17 times their covalent radii and 0.7 Å of both atoms' shortest: Ti–H 12.1 per nm² at 1.99–2.02 Å, Al–V 8.1 per nm² at 2.47–2.63 Å", "structure": {"cell_A": [[0.0, 4.182, 0.0], [-11.828, 0.0, 0.0], [0.0, 0.0, 34.56]], "symbols": "V H H V H H V H H V H H V H H V H H V H H V H H V H H V H H V H H V H H V H H V H H V H H V H H V H H V H H V H H V H H V H H V H H V H H V H H V H H V H H V H H V H H Ti Al Ti Al Ti Al Ti Al Ti Al Ti Al Ti Al Ti Al Ti Al Ti Al Ti Al Ti Al Ti Al Ti Al Ti Al Ti Al Ti Al Ti Al", "substrate_atoms": 84, "positions_from_the_learned_potential_A": [[-8.86, 4.17, 7.32], [-7.38, 1.0, 6.9], [-7.38, 3.16, 6.9], [-7.39, 2.09, 8.39], [-8.87, 3.03, 8.54], [-8.87, 1.14, 8.54], [-8.87, 0.0, 9.93], [-7.39, 1.06, 9.92], [-7.39, 3.12, 9.92], [-7.39, 2.09, 11.39], [-8.87, 3.14, 11.39], [-8.87, 1.05, 11.39], [-8.87, 0.0, 12.85], [-7.39, 1.05, 12.86], [-7.39, 3.13, 12.86], [-7.4, 2.09, 14.35], [-8.87, 3.12, 14.3], [-8.87, 1.06, 14.3], [-8.92, 4.18, 15.76], [-7.45, 1.08, 15.9], [-7.44, 3.11, 15.9], [-5.9, 4.17, 7.32], [-4.43, 1.0, 6.9], [-4.42, 3.16, 6.9], [-4.44, 2.09, 8.39], [-5.92, 3.03, 8.54], [-5.91, 1.14, 8.54], [-5.92, 0.0, 9.93], [-4.44, 1.06, 9.92], [-4.44, 3.12, 9.92], [-4.44, 2.09, 11.39], [-5.91, 3.14, 11.39], [-5.91, 1.05, 11.39], [-5.92, 0.0, 12.86], [-4.43, 1.05, 12.86], [-4.43, 3.13, 12.86], [-4.43, 2.09, 14.36], [-5.92, 3.11, 14.31], [-5.92, 1.07, 14.31], [-5.93, 0.0, 15.73], [-4.43, 1.05, 15.89], [-4.43, 3.13, 15.89], [-2.95, 4.17, 7.32], [-1.47, 1.0, 6.9], [-1.47, 3.16, 6.9], [-1.48, 2.09, 8.39], [-2.96, 3.03, 8.54], [-2.96, 1.14, 8.54], [-2.96, 0.0, 9.93], [-1.48, 1.06, 9.92], [-1.48, 3.12, 9.92], [-1.48, 2.09, 11.39], [-2.96, 3.14, 11.39], [-2.96, 1.05, 11.39], [-2.95, 0.0, 12.86], [-1.47, 1.05, 12.87], [-1.47, 3.13, 12.86], [-1.47, 2.09, 14.36], [-2.95, 3.11, 14.31], [-2.95, 1.07, 14.31], [-2.92, 0.0, 15.73], [-1.41, 1.08, 15.9], [-1.41, 3.11, 15.9], [-11.82, 4.17, 7.32], [-10.34, 1.0, 6.9], [-10.34, 3.16, 6.9], [-10.35, 2.09, 8.39], [-0.0, 3.03, 8.54], [-0.0, 1.14, 8.54], [-0.0, 0.0, 9.93], [-10.35, 1.06, 9.92], [-10.35, 3.12, 9.92], [-10.35, 2.09, 11.39], [-11.83, 3.14, 11.39], [-11.83, 1.05, 11.39], [-11.82, 0.0, 12.85], [-10.35, 1.04, 12.86], [-10.35, 3.14, 12.86], [-10.35, 2.09, 14.36], [-11.82, 3.12, 14.3], [-11.82, 1.06, 14.3], [-11.76, 0.0, 15.76], [-10.34, 1.1, 15.92], [-10.34, 3.08, 15.91], [-2.45, 2.09, 27.65], [-4.42, 4.18, 27.66], [-0.47, 2.09, 25.71], [-2.45, 4.18, 25.74], [-2.45, 2.09, 23.76], [-0.48, 0.0, 23.77], [-0.46, 2.09, 21.84], [-2.43, 4.18, 21.8], [-2.44, 2.09, 19.9], [-0.46, 0.0, 19.81], [-0.71, 2.09, 17.46], [-2.5, 4.18, 18.14], [-6.39, 2.09, 27.65], [-8.36, 4.18, 27.66], [-4.42, 2.09, 25.71], [-6.39, 4.18, 25.74], [-6.39, 2.09, 23.76], [-4.42, 0.0, 23.77], [-4.42, 2.09, 21.87], [-6.41, 4.18, 21.8], [-6.4, 2.09, 19.9], [-4.42, 0.0, 19.9], [-4.42, 2.09, 17.58], [-6.35, 4.18, 18.14], [-10.33, 2.09, 27.65], [-0.48, 4.18, 27.66], [-8.36, 2.09, 25.71], [-10.33, 4.18, 25.74], [-10.33, 2.09, 23.76], [-8.36, 0.0, 23.77], [-8.37, 2.09, 21.84], [-10.33, 0.0, 21.78], [-10.33, 2.09, 19.83], [-8.39, 0.0, 19.81], [-8.15, 2.09, 17.46], [-10.34, 0.0, 17.95]], "relaxed_positions_A": [[-8.86, 4.17, 7.32], [-7.38, 1.0, 6.9], [-7.38, 3.16, 6.9], [-7.39, 2.09, 8.39], [-8.87, 3.03, 8.54], [-8.87, 1.14, 8.54], [-8.87, 0.0, 9.93], [-7.39, 1.06, 9.92], [-7.39, 3.12, 9.92], [-7.39, 2.09, 11.39], [-8.87, 3.14, 11.39], [-8.87, 1.05, 11.39], [-8.86, -0.0, 12.84], [-7.38, 1.05, 12.87], [-7.38, 3.13, 12.87], [-7.4, 2.09, 14.35], [-8.87, 3.12, 14.31], [-8.87, 1.06, 14.31], [-8.91, 4.18, 15.76], [-7.45, 1.08, 15.94], [-7.45, 3.1, 15.94], [-5.9, 4.17, 7.32], [-4.43, 1.0, 6.9], [-4.42, 3.16, 6.9], [-4.44, 2.09, 8.39], [-5.92, 3.03, 8.54], [-5.91, 1.14, 8.54], [-5.92, 0.0, 9.93], [-4.44, 1.06, 9.92], [-4.44, 3.12, 9.92], [-4.44, 2.09, 11.39], [-5.91, 3.14, 11.39], [-5.91, 1.05, 11.39], [-5.9, -0.0, 12.87], [-4.43, 1.06, 12.88], [-4.43, 3.12, 12.88], [-4.43, 2.09, 14.37], [-5.92, 3.1, 14.33], [-5.92, 1.08, 14.33], [-5.95, -0.0, 15.72], [-4.43, 1.05, 15.92], [-4.43, 3.13, 15.92], [-2.95, 4.17, 7.32], [-1.47, 1.0, 6.9], [-1.47, 3.16, 6.9], [-1.48, 2.09, 8.39], [-2.96, 3.03, 8.54], [-2.96, 1.14, 8.54], [-2.96, 0.0, 9.93], [-1.48, 1.06, 9.92], [-1.48, 3.12, 9.92], [-1.48, 2.09, 11.39], [-2.96, 3.14, 11.39], [-2.96, 1.05, 11.39], [-2.96, -0.0, 12.87], [-1.49, 1.05, 12.87], [-1.49, 3.13, 12.87], [-1.47, 2.09, 14.35], [-2.95, 3.1, 14.33], [-2.95, 1.08, 14.33], [-2.91, -0.0, 15.72], [-1.41, 1.08, 15.94], [-1.41, 3.1, 15.94], [-11.82, 4.17, 7.32], [-10.34, 1.0, 6.9], [-10.34, 3.16, 6.9], [-10.35, 2.09, 8.39], [-0.0, 3.03, 8.54], [-0.0, 1.14, 8.54], [-0.0, 0.0, 9.93], [-10.35, 1.06, 9.92], [-10.35, 3.12, 9.92], [-10.35, 2.09, 11.39], [-11.83, 3.14, 11.39], [-11.83, 1.05, 11.39], [-11.83, -0.0, 12.84], [-10.35, 1.04, 12.86], [-10.35, 3.14, 12.86], [-10.35, 2.09, 14.34], [-11.82, 3.12, 14.31], [-11.82, 1.06, 14.31], [-11.78, -0.0, 15.76], [-10.34, 1.09, 15.91], [-10.34, 3.09, 15.91], [-2.45, 2.09, 27.73], [-4.42, 4.18, 27.74], [-0.48, 2.09, 25.79], [-2.45, 4.18, 25.82], [-2.45, 2.09, 23.85], [-0.48, -0.0, 23.85], [-0.46, 2.09, 21.91], [-2.43, 4.18, 21.87], [-2.45, 2.09, 19.95], [-0.46, 0.0, 19.86], [-0.7, 2.09, 17.54], [-2.51, 4.18, 18.16], [-6.39, 2.09, 27.73], [-8.37, 4.18, 27.74], [-4.42, 2.09, 25.79], [-6.39, 4.18, 25.82], [-6.39, 2.09, 23.85], [-4.42, -0.0, 23.85], [-4.42, 2.09, 21.94], [-6.41, 4.18, 21.87], [-6.4, 2.09, 19.95], [-4.42, 0.0, 19.98], [-4.42, 2.09, 17.63], [-6.33, 4.18, 18.16], [-10.34, 2.09, 27.73], [-0.48, 4.18, 27.74], [-8.36, 2.09, 25.79], [-10.34, 4.18, 25.82], [-10.34, 2.09, 23.85], [-8.36, -0.0, 23.85], [-8.38, 2.09, 21.91], [-10.34, 0.0, 21.84], [-10.34, 2.09, 19.88], [-8.38, 0.0, 19.86], [-8.14, 2.09, 17.54], [-10.34, 0.0, 17.96]], "largest_force_eV_per_A": 0.022}, "run_times": ["structure search with the learned potential PET-MAD and D3 (120 atoms): 273 s on 16 vCPUs (AMD EPYC).", "r²SCAN+rVV10 relaxation of a slab in our DFT code, 3 runs (36 to 120 atoms): 34 to 224 s each on 16 vCPUs (AMD EPYC).", "r²SCAN+rVV10 single point of a slab in our DFT code, 3 runs (36 to 120 atoms): 27 to 137 s each on 16 vCPUs (AMD EPYC, Intel Xeon)."]}